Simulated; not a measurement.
{"series": "Ions by the loss of Br from NBr2X, in the gas", "what_changes": "the ligand X", "about": "These values are gathered from the members' own records, and the series may have further members that aren't given here. A pair of members is compared in the methods that have both. The methods disagree on it if two put it in opposite orders, each by more than any stated margin, and it's otherwise too close to tell if one is within that margin. Signs are counted likewise. A percentage is null where the mean size is within the margin. Agreement between methods doesn't show that they're right.", "quantities": [{"quantity": "the threshold at 0 K of dissociative attachment, with the electron on what is lost, in eV", "methods_and_checks": ["A threshold is the least energy that an electron has to bring for the parts at rest, with no barrier or resonance calculated, and a negative one means that the step gives out energy. Single points in PySCF, in a triple-zeta basis with diffuse functions (quadruple zeta for CCSD(T)), on ωB97X-D3(BJ) structures, with a shared spin–orbit shift and, unless the value is vertical, zero-point energy. A member may never have been made. Each ion has the lowest form that any start reached. Other isomers weren't searched for, and may lie lower. Thresholds of attachment aren't checked against measurements."], "members": [{"member": "e⁻ + NHBr2 → NHBr + Br⁻ (X = H)", "ωB97M-V": -1.65, "PBE0-D3(BJ)": -1.67, "r²SCAN-D4": -1.79, "B2GP-PLYP-D3(BJ)": -1.64, "CCSD(T)": -1.64}, {"member": "e⁻ + NFBr2 → NFBr + Br⁻ (X = F)", "ωB97M-V": -2.16, "PBE0-D3(BJ)": -2.21, "r²SCAN-D4": -2.26, "B2GP-PLYP-D3(BJ)": -2.14, "CCSD(T)": -2.11}, {"member": "e⁻ + NClBr2 → NClBr + Br⁻ (X = Cl)", "ωB97M-V": -2.2, "PBE0-D3(BJ)": -2.26, "r²SCAN-D4": -2.37, "B2GP-PLYP-D3(BJ)": -2.15, "CCSD(T)": -2.15}, {"member": "e⁻ + NBr3 → NBr2 + Br⁻ (X = Br)", "ωB97M-V": -2.12, "PBE0-D3(BJ)": -2.18, "r²SCAN-D4": -2.3, "B2GP-PLYP-D3(BJ)": -2.06, "CCSD(T)": -2.08}], "agreement": {"margin": 0.05, "all methods": {"on_each_member's_sign": {"agree": 4, "disagree": 0}, "on_each_pair's_order": {"agree": 4, "disagree": 0, "too_close_to_tell": 2}}, "PBE0-D3(BJ) against ωB97M-V": {"on_each_member's_sign": {"agree": 4, "disagree": 0}, "on_each_pair's_order": {"agree": 4, "disagree": 0, "too_close_to_tell": 2}, "mean_difference": -0.0475, "mean_absolute_difference_as_percent_of_the_mean_size": 2.3, "mean_absolute_difference_in_changes_between_members_as_percent_of_their_mean_size": 7.7}, "r²SCAN-D4 against ωB97M-V": {"on_each_member's_sign": {"agree": 4, "disagree": 0}, "on_each_pair's_order": {"agree": 4, "disagree": 0, "too_close_to_tell": 2}, "mean_difference": -0.147, "mean_absolute_difference_as_percent_of_the_mean_size": 7.3, "mean_absolute_difference_in_changes_between_members_as_percent_of_their_mean_size": 16.0}, "B2GP-PLYP-D3(BJ) against ωB97M-V": {"on_each_member's_sign": {"agree": 4, "disagree": 0}, "on_each_pair's_order": {"agree": 4, "disagree": 0, "too_close_to_tell": 2}, "mean_difference": 0.035, "mean_absolute_difference_as_percent_of_the_mean_size": 1.7, "mean_absolute_difference_in_changes_between_members_as_percent_of_their_mean_size": 10.7}, "CCSD(T) against ωB97M-V": {"on_each_member's_sign": {"agree": 4, "disagree": 0}, "on_each_pair's_order": {"agree": 4, "disagree": 0, "too_close_to_tell": 2}, "mean_difference": 0.0375, "mean_absolute_difference_as_percent_of_the_mean_size": 1.8, "mean_absolute_difference_in_changes_between_members_as_percent_of_their_mean_size": 7.7}}}, {"quantity": "the threshold at 0 K of dissociative ionisation, in eV", "methods_and_checks": ["A threshold is the least energy that an electron has to bring for the parts at rest, with no barrier or resonance calculated, and a negative one means that the step gives out energy. Single points in PySCF, in a triple-zeta basis with diffuse functions (quadruple zeta for CCSD(T)), on ωB97X-D3(BJ) structures, with a shared spin–orbit shift and, unless the value is vertical, zero-point energy. A member may never have been made. Each ion has the lowest form that any start reached. Other isomers weren't searched for, and may lie lower. The check that follows covers only the members that are marked as within it. On 16 measured thresholds of dissociative ionisation (of halomethanes, three hydrides and three carbonyls), ωB97M-V is off by a mean of 0.25 eV (2.1%), which passes the limit of 3% that was set beforehand, as do its trends."], "members": [{"member": "e⁻ + NHBr2 → NHBr⁺ + Br + 2 e⁻ (X = H)", "note": "The singlet of NHBr⁺ lies too close to its triplet to be sure of its spin.", "ωB97M-V": 11.74, "PBE0-D3(BJ)": 11.7, "r²SCAN-D4": 11.62, "B2GP-PLYP-D3(BJ)": 11.73, "CCSD(T)": 11.83}, {"member": "e⁻ + NFBr2 → NFBr⁺ + Br + 2 e⁻ (X = F)", "ωB97M-V": 11.45, "PBE0-D3(BJ)": 11.54, "r²SCAN-D4": 11.51, "B2GP-PLYP-D3(BJ)": 11.46, "CCSD(T)": 11.46}, {"member": "e⁻ + NClBr2 → NClBr⁺ + Br + 2 e⁻ (X = Cl)", "ωB97M-V": 10.82, "PBE0-D3(BJ)": 10.86, "r²SCAN-D4": 10.77, "B2GP-PLYP-D3(BJ)": 10.82, "CCSD(T)": 10.86}, {"member": "e⁻ + NBr3 → NBr2⁺ + Br + 2 e⁻ (X = Br)", "ωB97M-V": 10.7, "PBE0-D3(BJ)": 10.7, "r²SCAN-D4": 10.6, "B2GP-PLYP-D3(BJ)": 10.65, "CCSD(T)": 10.7}], "agreement": {"margin": 0.05, "all methods": {"on_each_member's_sign": {"agree": 4, "disagree": 0}, "on_each_pair's_order": {"agree": 6, "disagree": 0}}, "PBE0-D3(BJ) against ωB97M-V": {"on_each_member's_sign": {"agree": 4, "disagree": 0}, "on_each_pair's_order": {"agree": 6, "disagree": 0}, "mean_difference": 0.0225, "mean_absolute_difference_as_percent_of_the_mean_size": 0.4, "mean_absolute_difference_in_changes_between_members_as_percent_of_their_mean_size": 11.5}, "r²SCAN-D4 against ωB97M-V": {"on_each_member's_sign": {"agree": 4, "disagree": 0}, "on_each_pair's_order": {"agree": 6, "disagree": 0}, "mean_difference": -0.0525, "mean_absolute_difference_as_percent_of_the_mean_size": 0.7, "mean_absolute_difference_in_changes_between_members_as_percent_of_their_mean_size": 15.7}, "B2GP-PLYP-D3(BJ) against ωB97M-V": {"on_each_member's_sign": {"agree": 4, "disagree": 0}, "on_each_pair's_order": {"agree": 6, "disagree": 0}, "mean_difference": -0.0125, "mean_absolute_difference_as_percent_of_the_mean_size": 0.2, "mean_absolute_difference_in_changes_between_members_as_percent_of_their_mean_size": 5.1}, "CCSD(T) against ωB97M-V": {"on_each_member's_sign": {"agree": 4, "disagree": 0}, "on_each_pair's_order": {"agree": 6, "disagree": 0}, "mean_difference": 0.035, "mean_absolute_difference_as_percent_of_the_mean_size": 0.3, "mean_absolute_difference_in_changes_between_members_as_percent_of_their_mean_size": 8.0}}}, {"quantity": "the threshold at 0 K of dissociative attachment, with the electron on what remains, in eV", "methods_and_checks": ["A threshold is the least energy that an electron has to bring for the parts at rest, with no barrier or resonance calculated, and a negative one means that the step gives out energy. Single points in PySCF, in a triple-zeta basis with diffuse functions (quadruple zeta for CCSD(T)), on ωB97X-D3(BJ) structures, with a shared spin–orbit shift and, unless the value is vertical, zero-point energy. A member may never have been made. Each ion has the lowest form that any start reached. Other isomers weren't searched for, and may lie lower. Thresholds of attachment aren't checked against measurements."], "members": [{"member": "e⁻ + NHBr2 → NHBr⁻ (as loosely held pieces) + Br (X = H)", "note": "NHBr⁻ has 1 stretched or broken N–Br bond (3.49 Å). Without the long bond, its pieces are NH (Hirshfeld charge -0.15) and Br (Hirshfeld charge -0.85). So this value isn't comparable with an intact ion's.", "ωB97M-V": -0.02, "PBE0-D3(BJ)": 0.08, "r²SCAN-D4": 0.03, "B2GP-PLYP-D3(BJ)": -0.05, "CCSD(T)": -0.01}, {"member": "e⁻ + NFBr2 → NFBr⁻ (as loosely held pieces) + Br (X = F)", "note": "NFBr⁻ has 1 stretched or broken N–Br bond (3.21 Å). Without the long bond, its pieces are NF (Hirshfeld charge -0.10) and Br (Hirshfeld charge -0.90). So this value isn't comparable with an intact ion's.", "ωB97M-V": -0.86, "PBE0-D3(BJ)": -0.81, "r²SCAN-D4": -0.83, "B2GP-PLYP-D3(BJ)": -0.9, "CCSD(T)": -0.78}, {"member": "e⁻ + NClBr2 → NClBr⁻ (as loosely held pieces) + Br (X = Cl)", "note": "NClBr⁻ has 1 stretched or broken N–Br bond (4.78 Å). Without the long bond, its pieces are NCl (Hirshfeld charge -0.11) and Br (Hirshfeld charge -0.89). So this value isn't comparable with an intact ion's.", "ωB97M-V": -1.25, "PBE0-D3(BJ)": -1.21, "r²SCAN-D4": -1.32, "B2GP-PLYP-D3(BJ)": -1.2, "CCSD(T)": -1.16}, {"member": "e⁻ + NBr3 → NBr2⁻ (as loosely held pieces) + Br (X = Br)", "note": "NBr2⁻ has 1 stretched or broken N–Br bond (4.89 Å). Without the long bond, its pieces are NBr (Hirshfeld charge -0.16) and Br (Hirshfeld charge -0.83). So this value isn't comparable with an intact ion's.", "ωB97M-V": -1.2, "PBE0-D3(BJ)": -1.19, "r²SCAN-D4": -1.3, "B2GP-PLYP-D3(BJ)": -1.13, "CCSD(T)": -1.13}], "agreement": {"margin": 0.05, "all methods": {"on_each_member's_sign": {"agree": 3, "disagree": 0, "too_close_to_tell": 1}, "on_each_pair's_order": {"agree": 5, "disagree": 0, "too_close_to_tell": 1}}, "PBE0-D3(BJ) against ωB97M-V": {"on_each_member's_sign": {"agree": 3, "disagree": 0, "too_close_to_tell": 1}, "on_each_pair's_order": {"agree": 5, "disagree": 0, "too_close_to_tell": 1}, "mean_difference": 0.05, "mean_absolute_difference_as_percent_of_the_mean_size": 6.0, "mean_absolute_difference_in_changes_between_members_as_percent_of_their_mean_size": 6.9}, "r²SCAN-D4 against ωB97M-V": {"on_each_member's_sign": {"agree": 3, "disagree": 0, "too_close_to_tell": 1}, "on_each_pair's_order": {"agree": 5, "disagree": 0, "too_close_to_tell": 1}, "mean_difference": -0.0225, "mean_absolute_difference_as_percent_of_the_mean_size": 7.5, "mean_absolute_difference_in_changes_between_members_as_percent_of_their_mean_size": 13.6}, "B2GP-PLYP-D3(BJ) against ωB97M-V": {"on_each_member's_sign": {"agree": 3, "disagree": 0, "too_close_to_tell": 1}, "on_each_pair's_order": {"agree": 5, "disagree": 0, "too_close_to_tell": 1}, "mean_difference": 0.0125, "mean_absolute_difference_as_percent_of_the_mean_size": 5.7, "mean_absolute_difference_in_changes_between_members_as_percent_of_their_mean_size": 10.2}, "CCSD(T) against ωB97M-V": {"on_each_member's_sign": {"agree": 3, "disagree": 0, "too_close_to_tell": 1}, "on_each_pair's_order": {"agree": 5, "disagree": 0, "too_close_to_tell": 1}, "mean_difference": 0.0625, "mean_absolute_difference_as_percent_of_the_mean_size": 7.5, "mean_absolute_difference_in_changes_between_members_as_percent_of_their_mean_size": 6.2}}}]}